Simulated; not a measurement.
{"material": "amorphous SiO₂/largely crystalline HfO₂ with an oxide layer of 50% Li and 50% Nb", "family": "dipole layers between amorphous silica and largely crystalline hafnia", "design": {"dopant": "Li", "codopant": "Nb", "share": 50}, "added_cations_1e14_per_cm2": {"Li": 3.63, "Nb": 3.63}, "method": "Learned potentials made this structure. NEP89 quenched the two films, and PET-MAD relaxed them, and then, with every mass set to 25 u, melted the middle of the stack at 5000 K, held it at 3200 K for 4.5 ps, cooled it to 1400 K in 9 ps and then to 100 K, and relaxed it. r²SCAN at 500 eV (PAW, Γ point, dipole correction) then relaxed it for up to 12 steps, towards 0.12 eV/Å. Atoms tagged 0 stayed where the potentials put them, and those tagged 2 moved as one body. The undoped stacks' and crystalline oxides' values were calculated beforehand in the DFT code, with the same PAW files. A threshold shift is the vacuum step of a blank, which is the same stack with a layer of HfO₂, less this stack's.", "check_against_measurements": "This method missed its check: for six elements, differences between mean shifts were 0.32 V off, where 0.25 was allowed and predicting no change gives 0.44. That supports a large change's direction, and not its size. The other quantities are unchecked. No measured shift was compared for Li. No measured shift was compared for Nb.", "limits": "There is no silicon channel, gate metal or fixed charge, and the layer was put at the interface by hand. The potentials have no explicit long-range electrostatics. PET-MAD's energies favour large dipoles more than r²SCAN's do, so it probably exaggerates differences between layers. The slab's free faces can set its gap. The melt's height is fixed by an assumed volume for each oxide, which the added thickness mostly repeats.", "note": "This is one small glass. Its step scatters from glass to glass by 0.6 to 1.2 V, depending on the layer, so only the mean of many is a prediction. A state's shares are as the DFT code divides it among the atoms, and another division would give other shares.", "zero_of_the_shifts": "The blank only adds HfO₂ to HfO₂, which should shift nothing, yet its vacuum step lies 0.26 ± 0.05 V from that of the stack with no layer, for an unknown cause. So the zero of these shifts is unsure by about that much, and those from the blank were mostly more negative than the measured ones.", "threshold_shift_of_all_cells_V": {"mean": -0.575, "standard_error": 0.079, "cells": 125, "mean_from_the_stack_with_no_layer": -0.315}, "r2SCAN": {"vacuum_step_hafnia_less_silica_eV": -0.087, "slab_gap_eV": 2.735, "highest_filled_state_shares": {"Si": 0.0, "O": 0.95, "Hf": 0.05, "Nb": 0.0, "Li": 0.0}, "lowest_empty_state_shares": {"Si": 0.02, "O": 0.31, "Hf": 0.0, "Nb": 0.67, "Li": 0.01}, "threshold_shift_V": -1.691, "largest_force_left_eV_per_angstrom": 0.105, "dopants": {"Li": {"effective_coordination_number": 3.03, "oxygen_bond_angstrom": 1.963, "share_of_its_oxygens_on_Si": 0.62, "share_of_its_oxygens_on_Hf": 0.38}, "Nb": {"effective_coordination_number": 4.54, "oxygen_bond_angstrom": 1.934, "share_of_its_oxygens_on_Si": 0.44, "share_of_its_oxygens_on_Hf": 0.44}}, "Si_O_Si_bridges": 40, "oxygens_on_one_Si": 16, "O_O_bonds": 0}, "structure_from_the_learned_potentials": {"cell_angstrom": [10.5, 10.5, 29.0], "elements": "Si O O Si O O O O O O O O O O Si O O O O Si O Si O Si O O O Si O O Si O Si Si O O O O O Si O O Si Si Si Si Si O O O O O O Si Si O O O Si Si Si Si O O O O O O Si Si O O O O O Hf O O Hf Hf O O O Hf Hf O Hf O Hf O O Hf O O O O O O O O O O Hf Hf O Hf O Hf Hf Hf O O Hf O O O O O O O O Hf O O O O O O Hf O O Hf O Hf Hf O Hf O Hf Hf Hf O O O O O Nb O Li Li O O O O Nb Li O O Nb O Nb Li O O", "tags": "01100000110010110111111101010010011001101110101111100110110000110000011012222112121222122211122222122121112111112111221112112121122211112221212211111111111111111111", "positions_angstrom": [[5.218, 5.362, 8.145], [8.915, 5.275, 14.324], [9.32, 3.928, 9.896], [4.324, 3.213, 6.256], [1.137, 1.319, 6.072], [6.629, 0.207, 6.274], [0.399, 10.289, 8.226], [4.559, 6.758, 7.586], [4.107, 2.97, 9.944], [0.48, 4.269, 12.762], [2.836, 3.386, 5.614], [2.194, 7.564, 6.802], [0.135, 8.38, 10.526], [7.838, 1.337, 8.392], [2.58, 2.515, 9.435], [8.884, 6.513, 9.877], [4.456, 1.588, 6.385], [8.775, 9.414, 9.189], [7.294, 0.706, 13.362], [8.514, 1.747, 13.341], [5.376, 5.234, 9.736], [3.949, 10.237, 9.439], [2.791, 0.888, 9.392], [7.49, 5.994, 15.071], [0.028, 6.51, 5.654], [9.946, 1.189, 13.872], [10.154, 7.907, 7.807], [9.294, 7.489, 11.132], [5.563, 3.87, 5.38], [4.366, 4.037, 7.679], [1.962, 3.842, 12.179], [4.326, 9.26, 6.434], [7.028, 4.199, 6.082], [9.921, 5.308, 9.275], [7.976, 8.221, 11.679], [3.38, 8.829, 8.798], [7.637, 2.713, 6.29], [6.864, 10.436, 10.57], [4.502, 1.649, 14.901], [1.472, 2.885, 6.351], [9.956, 6.632, 12.297], [9.036, 1.33, 10.494], [8.094, 0.321, 9.641], [0.607, 7.782, 6.484], [10.309, 5.593, 13.456], [0.201, 0.11, 6.605], [0.233, 0.842, 15.318], [6.362, 5.659, 13.942], [2.229, 2.201, 18.462], [6.213, 7.913, 9.56], [7.234, 2.278, 16.732], [1.792, 2.91, 7.942], [9.182, 0.542, 6.293], [5.388, 3.777, 10.516], [8.421, 2.846, 10.612], [9.522, 5.233, 7.703], [6.828, 3.048, 10.26], [1.746, 3.012, 10.77], [10.381, 8.952, 9.039], [7.81, 1.194, 6.79], [5.103, 0.162, 6.826], [3.623, 8.076, 7.373], [0.902, 5.649, 9.615], [8.523, 2.965, 12.229], [5.194, 0.178, 8.434], [0.514, 9.245, 5.77], [6.644, 5.122, 7.377], [0.252, 3.848, 5.878], [9.777, 5.136, 6.116], [3.027, 2.338, 14.852], [2.895, 5.202, 11.981], [8.309, 4.967, 5.394], [0.337, 4.251, 16.24], [5.45, 8.496, 21.795], [5.452, 5.777, 21.611], [1.954, 7.032, 23.192], [1.953, 5.778, 21.611], [6.789, 9.908, 15.762], [9.202, 6.076, 19.207], [5.448, 1.776, 23.184], [0.306, 4.577, 19.844], [3.699, 0.483, 23.549], [3.664, 10.224, 19.868], [7.2, 9.614, 22.081], [0.201, 4.369, 22.098], [1.948, 3.251, 21.802], [6.433, 1.21, 15.189], [7.197, 2.924, 23.618], [8.947, 1.776, 23.187], [8.95, 3.255, 21.806], [1.745, 7.321, 16.701], [3.707, 3.59, 18.167], [5.664, 7.377, 17.527], [7.2, 8.178, 23.615], [1.944, 0.528, 21.598], [8.954, 5.782, 21.617], [8.947, 0.529, 21.598], [1.952, 8.498, 21.794], [7.416, 4.95, 16.284], [0.198, 2.923, 23.62], [5.449, 0.525, 21.597], [2.1, 4.959, 17.919], [3.7, 4.366, 22.091], [1.738, 0.442, 19.459], [5.664, 9.815, 17.934], [5.71, 6.264, 19.31], [3.702, 8.18, 23.613], [2.122, 6.151, 19.608], [6.923, 3.331, 18.43], [1.978, 5.485, 15.855], [8.962, 3.985, 18.081], [5.385, 4.726, 18.018], [5.451, 7.03, 23.194], [7.181, 4.717, 19.931], [5.083, 2.2, 18.565], [3.818, 7.143, 19.448], [7.197, 0.482, 23.554], [3.704, 5.735, 23.566], [7.184, 9.772, 20.056], [0.425, 7.187, 19.403], [5.013, 7.395, 12.247], [3.701, 9.615, 22.077], [7.537, 7.166, 19.136], [0.869, 6.248, 14.421], [7.201, 5.735, 23.571], [9.615, 6.926, 17.362], [8.951, 8.501, 21.803], [0.128, 9.827, 20.064], [0.474, 3.337, 18.235], [5.451, 3.25, 21.799], [0.208, 5.736, 23.574], [1.947, 1.776, 23.185], [0.109, 9.744, 15.708], [5.595, 0.468, 19.502], [8.901, 0.256, 19.467], [10.031, 1.832, 16.41], [0.202, 9.616, 22.079], [0.196, 0.482, 23.554], [8.953, 7.033, 23.199], [8.903, 3.61, 16.0], [7.2, 4.369, 22.096], [7.845, 2.756, 14.47], [3.698, 2.924, 23.615], [0.205, 8.179, 23.613], [10.396, 1.666, 19.181], [7.412, 1.716, 19.481], [4.58, 5.782, 13.034], [4.441, 9.784, 10.901], [7.074, 4.045, 13.105], [4.098, 8.604, 18.21], [1.55, 9.607, 18.006], [3.54, 4.469, 19.972], [3.078, 3.544, 15.996], [1.809, 1.281, 15.146], [0.313, 8.429, 17.172], [2.016, 6.421, 10.72], [2.707, 3.001, 13.375], [8.766, 9.442, 17.854], [7.04, 8.615, 17.148], [3.624, 5.904, 14.584], [6.12, 8.727, 11.086], [7.811, 7.476, 8.589], [5.373, 4.151, 12.101], [7.583, 7.501, 15.553]]}, "structure_after_r2SCAN": {"cell_angstrom": [10.5, 10.5, 29.0], "elements": "Si O O Si O O O O O O O O O O Si O O O O Si O Si O Si O O O Si O O Si O Si Si O O O O O Si O O Si Si Si Si Si O O O O O O Si Si O O O Si Si Si Si O O O O O O Si Si O O O O O Hf O O Hf Hf O O O Hf Hf O Hf O Hf O O Hf O O O O O O O O O O Hf Hf O Hf O Hf Hf Hf O O Hf O O O O O O O O Hf O O O O O O Hf O O Hf O Hf Hf O Hf O Hf Hf Hf O O O O O Nb O Li Li O O O O Nb Li O O Nb O Nb Li O O", "tags": "01100000110010110111111101010010011001101110101111100110110000110000011012222112121222122211122222122121112111112111221112112121122211112221212211111111111111111111", "positions_angstrom": [[5.218, 5.362, 8.145], [9.007, 5.364, 14.33], [9.394, 3.924, 9.886], [4.324, 3.213, 6.256], [1.137, 1.319, 6.072], [6.629, 0.207, 6.274], [0.399, 10.289, 8.226], [4.559, 6.758, 7.586], [4.171, 2.937, 9.934], [0.541, 4.293, 12.76], [2.836, 3.386, 5.614], [2.194, 7.564, 6.802], [0.142, 8.403, 10.523], [7.838, 1.337, 8.392], [2.617, 2.52, 9.441], [8.92, 6.508, 9.884], [4.456, 1.588, 6.385], [8.772, 9.413, 9.176], [7.374, 0.783, 13.387], [8.612, 1.8, 13.376], [5.391, 5.225, 9.732], [3.958, 10.235, 9.441], [2.802, 0.891, 9.389], [7.56, 6.098, 15.047], [0.028, 6.51, 5.654], [10.037, 1.237, 13.916], [10.154, 7.907, 7.807], [9.33, 7.493, 11.136], [5.563, 3.87, 5.38], [4.366, 4.037, 7.679], [2.029, 3.866, 12.197], [4.326, 9.26, 6.434], [7.028, 4.199, 6.082], [9.959, 5.316, 9.267], [8.001, 8.21, 11.67], [3.38, 8.829, 8.798], [7.637, 2.713, 6.29], [6.892, 10.457, 10.593], [4.579, 1.725, 14.92], [1.472, 2.885, 6.351], [10.032, 6.648, 12.274], [9.084, 1.334, 10.461], [8.108, 0.33, 9.645], [0.607, 7.782, 6.484], [10.398, 5.633, 13.449], [0.201, 0.11, 6.605], [0.312, 0.928, 15.38], [6.461, 5.718, 13.892], [2.307, 2.337, 18.5], [6.228, 7.936, 9.553], [7.292, 2.411, 16.734], [1.792, 2.91, 7.942], [9.182, 0.542, 6.293], [5.438, 3.768, 10.518], [8.487, 2.852, 10.612], [9.522, 5.233, 7.703], [6.895, 3.073, 10.26], [1.813, 3.03, 10.786], [10.381, 8.952, 9.039], [7.81, 1.194, 6.79], [5.103, 0.162, 6.826], [3.623, 8.076, 7.373], [0.944, 5.676, 9.567], [8.621, 2.979, 12.222], [5.194, 0.178, 8.434], [0.514, 9.245, 5.77], [6.644, 5.122, 7.377], [0.252, 3.848, 5.878], [9.777, 5.136, 6.116], [3.102, 2.408, 14.891], [2.956, 5.216, 11.964], [8.309, 4.967, 5.394], [0.425, 4.364, 16.236], [5.53, 8.677, 21.803], [5.531, 5.958, 21.618], [2.033, 7.212, 23.2], [2.032, 5.958, 21.618], [6.903, 10.028, 15.792], [9.233, 6.202, 19.213], [5.528, 1.957, 23.192], [0.377, 4.747, 19.852], [3.778, 0.664, 23.556], [3.752, 10.366, 19.883], [7.279, 9.794, 22.088], [0.28, 4.549, 22.106], [2.027, 3.432, 21.81], [6.516, 1.311, 15.209], [7.277, 3.104, 23.626], [9.027, 1.957, 23.194], [9.03, 3.435, 21.813], [1.748, 7.402, 16.689], [3.78, 3.72, 18.184], [5.752, 7.483, 17.51], [7.279, 8.358, 23.622], [2.023, 0.708, 21.605], [9.034, 5.963, 21.624], [9.027, 0.71, 21.605], [2.032, 8.679, 21.802], [7.482, 5.063, 16.263], [0.278, 3.103, 23.627], [5.528, 0.706, 21.604], [2.174, 5.084, 17.924], [3.78, 4.547, 22.098], [1.826, 0.563, 19.46], [5.765, 9.928, 17.945], [5.768, 6.399, 19.32], [3.781, 8.36, 23.621], [2.186, 6.3, 19.602], [6.989, 3.458, 18.44], [2.048, 5.579, 15.858], [9.036, 4.112, 18.084], [5.453, 4.859, 18.034], [5.531, 7.21, 23.201], [7.277, 4.88, 19.92], [5.154, 2.335, 18.589], [3.878, 7.288, 19.422], [7.277, 0.662, 23.561], [3.783, 5.915, 23.573], [7.269, 9.923, 20.068], [0.485, 7.352, 19.334], [5.035, 7.41, 12.221], [3.781, 9.795, 22.084], [7.586, 7.324, 19.162], [0.996, 6.295, 14.365], [7.281, 5.915, 23.578], [9.609, 7.034, 17.365], [9.031, 8.681, 21.81], [0.204, 9.973, 20.07], [0.545, 3.463, 18.27], [5.53, 3.431, 21.807], [0.288, 5.916, 23.582], [2.027, 1.957, 23.193], [0.189, 9.849, 15.803], [5.675, 0.594, 19.504], [8.979, 0.393, 19.479], [10.103, 1.95, 16.439], [0.282, 9.797, 22.086], [0.275, 0.662, 23.562], [9.033, 7.214, 23.207], [8.987, 3.734, 16.012], [7.28, 4.549, 22.104], [7.959, 2.839, 14.482], [3.778, 3.104, 23.622], [0.285, 8.36, 23.62], [10.477, 1.805, 19.2], [7.49, 1.853, 19.478], [4.66, 5.798, 13.021], [4.468, 9.794, 10.894], [7.172, 4.094, 13.093], [4.149, 8.775, 18.191], [1.679, 9.688, 18.045], [3.611, 4.635, 19.976], [3.158, 3.628, 16.017], [1.889, 1.36, 15.204], [0.36, 8.519, 17.273], [2.05, 6.415, 10.721], [2.774, 3.045, 13.4], [8.858, 9.555, 17.886], [7.13, 8.708, 17.154], [3.716, 5.938, 14.557], [6.143, 8.736, 11.089], [7.853, 7.538, 8.635], [5.425, 4.146, 12.102], [7.633, 7.615, 15.499]]}, "run_times": ["melt and quench of 2 cells with the learned potential PET-MAD, 64 runs (164 atoms): 2,127 to 5,883 s each on 4 vCPUs (AMD EPYC, Intel Xeon).", "r²SCAN relaxation, 125 runs (164 atoms): 100 to 627 s each on 16 vCPUs (AMD EPYC, Intel Xeon).", "HSE06 single point, 4 runs (164 atoms): 667 to 823 s each on 16 vCPUs (AMD EPYC, Intel Xeon)."]}